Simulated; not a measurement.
{"formula": "CsYbI3", "space_group": "Pnma", "property": "refractive index and optical absorption", "method": {"name": "r²SCAN+rVV10 by independent particles, moved to HSE06's gap, without excitons, local fields, phonons or spin–orbit coupling", "program": "dft", "known_error": "We have no test on compounds of ytterbium, and in our tests on 54 other crystals with direct gaps over 1.2 eV, it missed the refractive index measured below the gap by 3% on average."}, "notes": ["The onsets share the error of HSE06's gap. In our tests on two compounds of divalent ytterbium, HSE06's gap without spin–orbit coupling was 0.3 and 0.85 eV narrower than the measured one.", "HSE06 puts ytterbium's filled 4f levels too high, so a gap that starts from them is too narrow, and far too narrow with the coupling.", "The remaining notes are on the crystal's structure and ground state.", "r²SCAN binds trivalent Yb too weakly, by about 0.6 eV for each Yb atom beyond its usual error, and divalent YbCl₂ by 0.4, in our tests against measurement.", "r²SCAN puts ytterbium's filled 4f states too high, so the real gap may be much wider than r²SCAN's.", "With spin–orbit coupling a gap in r²SCAN+rVV10 is usually too narrow, so it needn't be nearer the real one than the gap without."], "caution": "Some of these results are doubtful; see the notes after them.", "structure": {"cell": {"a": 8.636, "b": 12.192, "c": 8.382}, "sites": [["Cs", "4c", 0.0601, 0.25, 0.4805], ["Yb", "4a", 0, 0, 0], ["I", "4c", 0.5016, 0.25, 0.5598], ["I", "8d", 0.2021, 0.5296, 0.6998]], "relaxed_in": "r²SCAN+rVV10", "starting_structure": "a calculated one from the Materials Project"}, "values": {"refractive_index_at_long_wavelengths": 1.83, "electronic_permittivity": 3.36, "refractive_index_at_589_nm": 1.88, "refractive_index_at_589_nm_by_polarisation": {"along a": 1.88, "along b": 1.89, "along c": 1.88}, "birefringence_at_long_wavelengths": 0.007, "birefringence_at_589_nm": 0.009, "abbe_number": 23, "onset_of_direct_absorption_at_1_per_μm_eV": 3.54, "onset_above_band_gap_eV": 0.03, "onset_of_direct_absorption_at_10_per_μm_eV": 3.77, "direct_absorption_at_589_nm_per_μm": 0, "efficiency_of_an_ideal_solar_cell_0.5_μm_thick_by_direct_absorption_percent": 1.1}, "ground_state": {"method": "r²SCAN+rVV10", "program": "dft", "energy_above_hull_meV_per_atom": 18, "magnetic_order": "none"}, "notes_on_the_results": {"notes": ["The shift to HSE06's gap, of 2.17 eV, is probably set by d or f levels. It would then be false for the other transitions, and this spectrum far from the real one.", "Every transition is moved up by 2.17 eV, which makes the least direct gap 3.51 eV, as in HSE06. That is also its band gap.", "The transition across r²SCAN+rVV10's least direct gap, at Γ, is weak: its Kane energy 2|p|²/m is 0.19 eV, as a mean over polarisations (0.22 along a, 0.23 along b and 0.13 along c). Several states lie at each end, and the Kane energy is summed over those at one end. No transition at that point up to 3.0 eV higher has a mean Kane energy of 1 eV.", "The polarisations' onsets lie close together: their spread, from where one reaches 1 per μm to where all do, is 0.02 eV.", "Up to 11 eV, the mean ε₂, smoothed by 0.1 eV, has peaks of 1.3 at 4.3 eV, 5.9 at 7.8 eV and 5.9 at 9.1 eV.", "The shift exceeds the gap that it corrects, so the strength of the absorption near the edge is uncertain. If p, d or f levels of I form a band edge, spin–orbit coupling mixes them, which can brighten a weak or forbidden transition, though not one that parity forbids. r²SCAN+rVV10 misplaces the f levels of Yb, so the transitions from or to them are unreliable.", "Spin–orbit coupling, which is left out, narrows the least direct gap by 0.60 eV, and may move the onsets by as much. A solar cell's efficiency could be far from this one.", "The remaining notes are on the crystal's structure and ground state.", "The crystal lies 18 meV per atom above another structure of this formula, one from our own calculations in space group Pnma too but with its atoms arranged differently.", "The ground state's band edges weren't searched for again with spin–orbit coupling, so its gap with that may be too wide."]}, "run_times": {"this_property": ["HSE06 single point with band energies (20 atoms, 12 k-points, bands at 6 k-points): 6.6 min on 32 vCPUs (AMD EPYC).", "r²SCAN+rVV10 single point with independent-particle optics (20 atoms, 24 k-points, 12-point k-mesh for the optics, 333 bands, k·p interpolation between the k-points): 4.2 min on 4 vCPUs (AMD EPYC).", "r²SCAN+rVV10 single point with independent-particle optics (20 atoms, 24 k-points, 1 k-point for the optics, 57 empty bands): 2.3 min on 4 vCPUs (AMD EPYC).", "Together these used 3.9 vCPU-hours."]}}